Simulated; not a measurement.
{"formula": "MnTi2F9", "space_group": "C2/m", "property": "relaxed structure and formation energy", "method": {"name": "r²SCAN+U (U = 1.7 eV on Mn and 1.4 eV on Ti)", "program": "dft", "known_error": "On oxides and halides with a U in our tests, it missed measured formation enthalpies by 0.03 eV per atom and volumes by 1% on average. Its competing phases and elements may have used any of our builds. Put on one zero, their energies agreed within 0.13 meV per atom in nine of ten, but about one magnetic run in fifty ended in another state."}, "notes": ["The hull is built from a list of measured and predicted phases of these elements, in the same method. Most of those were relaxed by a learned potential and then loosely by DFT, which in a few left the potential's cell as it was.", "The energies of the metals with a U, and of O₂, F₂ and Cl₂, each have a shift that is fitted to measured formation enthalpies.", "In our tests on fluorides of Cr and Co, the method favoured the metal's higher valence by about 0.2 eV per metal atom, which bears on the energy above the hull.", "A label such as F1 counts that element's sites, in the structure's order.", "The formation energy is relative to Mn's fitted energy, Ti's fitted energy and F₂'s fitted energy.", "Our list of phases has no other structure of this formula, so none was compared.", "r²SCAN+U can choose the wrong magnetic order, or give one to a crystal that really has none.", "With a U, an order of the d orbitals can distort a crystal far more than it really does."], "caution": "Some of these results are doubtful; see the notes after them.", "structure": {"cell": {"a": 9.662, "b": 5.588, "c": 6.89, "beta": 90.1}, "sites": [["Mn", "2a", 0, 0, 0], ["Ti", "4i", 0.3328, 0, 0.6658], ["F", "2d", 0, 0.5, 0.5], ["F", "4f", 0.25, 0.25, 0.5], ["F", "4i", 0.1736, 0, 0.8148], ["F", "8j", 0.0841, 0.2594, 0.1824]], "relaxed_in": "r²SCAN+U (U = 1.7 eV on Mn and 1.4 eV on Ti)", "before_relaxation": {"source": "a calculated one, made by putting other elements into a structure from the Materials Project or the Crystallography Open Database and relaxing it with the learned potential PET-OMat", "space_group": "P-3m1", "cell": {"a": 5.633, "c": 6.947}, "sites": [["Mn", "1a", 0, 0, 0], ["Ti", "2d", "1/3", "2/3", 0.3355], ["F", "3f", 0.5, 0, 0.5], ["F", "6i", 0.173, 0.827, 0.1824]]}}, "values": {"formation_energy_eV_per_atom": -3.472, "energy_above_hull_meV_per_atom": 30, "band_gap_eV": 0.0, "states_at_fermi_level_per_eV_per_atom": 0.16, "unenhanced_sommerfeld_coefficient_mJ_per_K2_per_mol_of_atoms": 0.37, "density_g_per_cm3": 2.87, "volume_Å3_per_atom": 15.5, "magnetic_order": "ferromagnetic", "kind_of_order_is_decided_in_this_method": false, "net_moment_μB_per_formula_unit": 6.0, "dimensions_of_bonding": 3, "is_polar": false, "nearest_neighbours_Å": {"Ti–F": 1.85, "Mn–F": 2.08}, "neighbours": {"Mn": "6 F (4 at 2.08 and 2 at 2.11 Å) [MnF₆ octahedron, angles 87 to 93°]", "Ti": "6 F at 1.85 to 1.98 Å [TiF₆ octahedron]", "F1": "2 Ti at 1.98 Å (180° apart)", "F2": "2 Ti at 1.97 Å (180° apart)", "F3": "1 Ti at 1.85 Å and 1 Mn at 2.11 Å (Ti–F–Mn 176°)", "F4": "1 Ti at 1.88 Å and 1 Mn at 2.08 Å (Ti–F–Mn 176°)"}, "shortest_distances_of_other_pairs_Å": {"Ti–Ti": 3.95, "Mn–Ti": 3.96}, "lowest_mixture_of_other_formulas": [{"formula": "MnTiF6", "space_group": "R-3", "share_of_atoms": 0.667, "formation_energy_eV_per_atom": -3.412, "structure_is_from": "our own calculations"}, {"formula": "TiF3", "space_group": "C2/c", "share_of_atoms": 0.333, "formation_energy_eV_per_atom": -3.682, "structure_is_from": "the Materials Project"}], "energy_above_that_mixture_meV_per_atom": 30}, "notes_on_the_results": {"notes": ["A learned potential took the relaxation's first steps, and DFT finished it. Its relaxation looked for no distortion of lower symmetry, except any that an order of spins or orbitals brings. A separate calculation of its harmonic phonons, in the same method, gave an imaginary mode. That may mean that the crystal would distort at 0 K, but in a metal or a magnet it can also be only an error of that calculation. These values are for the structure as given.", "The states at the Fermi level are averaged over about 0.1 eV. Its bands overlap so little that this average may be what gives it most of them, so they and the Sommerfeld coefficient are only rough.", "The crystal's structure is within 0.1 Å of space group P-3m1.", "The crystal's relaxation began in space group P-3m1 with 12 atoms in the primitive cell, and didn't keep that symmetry.", "Through its 6 F, Mn shares corners with 6 Ti. Through its 6 F, Ti shares corners with 3 Mn and 3 Ti (Ti–F–Ti 180°).", "The magnetic order is undecided, since the lowest states are too close to rank with confidence.", "Occupations of the d shells' natural orbitals, out of 1 for each spin, with U = 1.7 eV on Mn and 1.4 eV on Ti: Mn, majority 1.00 × 3, 0.98 × 2 and minority 0.07, 0.06, 0.02 × 3; Ti, majority 0.58, 0.23, 0.21, 0.13 × 2 and minority 0.20 × 2, 0.11 × 2, 0.10.", "The electrons with a U may settle in several states, and this is the lowest that a search found in this cell. The orbitals with a U have less symmetry than the starting structure, and the atoms were free to follow.", "Any gap is under 0.05 eV, as the valence and conduction bands touch or nearly do. They are at most 0.01 eV apart.", "The crystal comes out as a metal with its U, which suits insulators: a U favours moments, and an order of charges or orbitals that would open a gap can be missed."]}, "run_times": {"relaxation_and_ground_state": ["r²SCAN+U single point, 10 runs (12 atoms, spin-polarised): from 9 s (36 k-points, light settings) to 23 s (120 k-points, light settings) on 4 vCPUs (AMD EPYC), summing to 2.7 min.", "r²SCAN+U single point, 16 runs (spin-polarised): from 6 s (12 atoms, 128 k-points, light settings) to 42 s (48 atoms, 48 k-points, light settings) on 16 vCPUs (AMD EPYC), summing to 4.0 min.", "r²SCAN+U search for the lowest filling of the orbitals, 3 runs (12 atoms, 18 k-points, spin-polarised, light settings): 10 s to 2.2 min each on 4 vCPUs (AMD EPYC), summing to 4.5 min.", "r²SCAN+U relaxation, 5 runs (spin-polarised): from 25 s (24 atoms, 48 k-points, 6 steps) to 39 s (12 atoms, 480 k-points, 2 steps) on 16 vCPUs (AMD EPYC), summing to 2.6 min.", "r²SCAN+U single point with band energies, 4 runs (12 atoms, 480 k-points, spin-polarised): from 15 s (bands at 27 k-points) to 39 s (bands at 322 k-points) on 16 vCPUs (AMD EPYC), summing to 89 s.", "Together these used 2.6 vCPU-hours."]}}